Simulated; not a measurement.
{"formula": "C7H4CoO2S", "space_group": "C2/c", "property": "electric field gradients and quadrupole couplings", "method": {"name": "r²SCAN+rVV10", "program": "dft", "known_error": "In our tests on 74 crystals, none a known magnet or with a U, 83 quadrupole couplings lay typically 10% from the measured ones, but small ones can be far off, and in four salts with nearly degenerate d orbitals Fe's Mössbauer splittings were mostly 1.6 to 3 times too large."}, "notes": ["The gradients are for atoms at rest. Vzz is the tensor's principal value of largest size. A coupling is the size of eQVzz/h, for the isotope's tabulated quadrupole moment Q (Stone, IAEA, INDC(NDS)-0833, 2021). A site's number counts its element's sites in the structure's order.", "The gradients are those of the magnetic state, whose order, uneven filling of the orbitals or slight distortion can give a site a gradient or an asymmetry that the structure's symmetry forbids. Where it makes a site's atoms differ, the largest is given. An NQR line leaves out the hyperfine field of that order, which would split it.", "Our tests had no ²H. Where water or a CH₃, NH₃ or NH₄ group turns, a measured coupling is an average, and can be far smaller.", "The remaining notes are on the crystal's structure and ground state.", "Without a U, the gap in r²SCAN+rVV10 of a compound with moments on an open d shell can be several times too narrow.", "r²SCAN+rVV10 can choose the wrong magnetic order, or give one to a crystal that really has none."], "caution": "Some of these results are doubtful; see the notes after them.", "structure": {"cell": {"a": 27.707, "b": 7.582, "c": 6.563, "beta": 101.92}, "sites": [["Co", "8f", 0.2228, 0.0529, 0.496], ["H", "8f", 0.0064, 0.185, 0.5445], ["H", "8f", 0.0351, 0.4908, 0.6397], ["H", "8f", 0.0676, 0.0572, 0.067], ["H", "8f", 0.1247, 0.4484, 0.246], ["C", "8f", 0.0455, 0.2134, 0.5916], ["C", "8f", 0.0614, 0.3844, 0.6449], ["C", "8f", 0.0796, 0.0773, 0.6028], ["C", "8f", 0.1115, 0.419, 0.7055], ["C", "8f", 0.1301, 0.1102, 0.6625], ["C", "8f", 0.1461, 0.2844, 0.7111], ["C", "8f", 0.1989, 0.3358, 0.7667], ["O", "8f", 0.2112, 0.4485, 0.9083], ["O", "8f", 0.2298, 0.2706, 0.6666], ["S", "8f", 0.1705, 0.0735, 0.1829]], "relaxed_in": "r²SCAN+rVV10", "starting_structure": "a measured one from the Crystallography Open Database"}, "values": {"sites": {"Co": {"Vzz_1e21_V_per_m2": -7.94, "asymmetry": 0.46, "Vzz_axis": "at 68° to its shortest bond (to O)", "isotope": "59Co", "quadrupole_coupling_size_MHz": 80.7, "highest_NQR_line_MHz": 16.9}, "H1": {"Vzz_1e21_V_per_m2": 2.91, "asymmetry": 0.06, "isotope": "2H", "quadrupole_coupling_size_MHz": 0.201, "highest_NQR_line_MHz": 0.154}, "H2": {"Vzz_1e21_V_per_m2": 2.91, "asymmetry": 0.06, "isotope": "2H", "quadrupole_coupling_size_MHz": 0.201, "highest_NQR_line_MHz": 0.154}, "H3": {"Vzz_1e21_V_per_m2": 2.9, "asymmetry": 0.08, "isotope": "2H", "quadrupole_coupling_size_MHz": 0.201, "highest_NQR_line_MHz": 0.154}, "H4": {"Vzz_1e21_V_per_m2": 2.82, "asymmetry": 0.06, "isotope": "2H", "quadrupole_coupling_size_MHz": 0.195, "highest_NQR_line_MHz": 0.149}, "C1": {"Vzz_1e21_V_per_m2": 3.01, "asymmetry": 0.18}, "C2": {"Vzz_1e21_V_per_m2": 2.72, "asymmetry": 0.19}, "C3": {"Vzz_1e21_V_per_m2": 2.58, "asymmetry": 0.19}, "C4": {"Vzz_1e21_V_per_m2": 3.28, "asymmetry": 0.18}, "C5": {"Vzz_1e21_V_per_m2": -2.39, "asymmetry": 0.57}, "C6": {"Vzz_1e21_V_per_m2": 1.74, "asymmetry": 0.72}, "C7": {"Vzz_1e21_V_per_m2": 3.63, "asymmetry": 0.56}, "O1": {"Vzz_1e21_V_per_m2": -11.6, "asymmetry": 0.72, "isotope": "17O", "quadrupole_coupling_size_MHz": 7.16, "highest_NQR_line_MHz": 1.99}, "O2": {"Vzz_1e21_V_per_m2": 10.8, "asymmetry": 0.97, "isotope": "17O", "quadrupole_coupling_size_MHz": 6.66, "highest_NQR_line_MHz": 1.77}, "S": {"Vzz_1e21_V_per_m2": 17.5, "asymmetry": 0.33, "isotope": "33S", "quadrupole_coupling_size_MHz": 29.4, "highest_NQR_line_MHz": 15.0}}}, "ground_state": {"method": "r²SCAN+rVV10", "program": "dft", "energy_above_hull_meV_per_atom": 228, "magnetic_order": "antiferromagnetic"}, "notes_on_the_results": {"notes": ["By Löwdin's projections, Co's d orbitals hold 7.39 electrons, and dxy + dx²−y² − (dxz + dyz)/2 − dz² is −0.33, with z along the axis of Vzz. These counts move charge from anions to cations, so they compare only between sites with like neighbours, and to about 0.03 electron. A positive imbalance makes Vzz more positive, but uneven p orbitals, which aren't counted, often outweigh it.", "Where the asymmetry is near 1, Vzz's sign and axis say little."]}, "run_times": {"this_property": ["r²SCAN+rVV10 single point with electric field gradients (60 atoms, 60 k-points, spin-polarised): 3.1 min on 16 vCPUs (AMD EPYC).", "r²SCAN+rVV10 single point (60 atoms, 60 k-points, spin-polarised): 3.6 min on 16 vCPUs (AMD EPYC).", "Together these used 1.8 vCPU-hours."]}}